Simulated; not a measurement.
{"subject": "Diffusion of one Ag adatom on bare wurtzite ZnO(10-10)", "series": ["Adatoms on bare wurtzite ZnO(10-10), in which the adatom changes", "Ag adatoms on bare faces of compounds and semiconductors, in which the substrate changes"], "substrate": "The cell has Zn₆₄O₆₄ and one adatom, in 12.90 × 10.39 Å at 90°, and is 24.8 Å high. The slab was cut from the bulk crystal, with 4 bilayers, of which the lowest 2 are held. Its back is bare. Its lattice constants are r²SCAN+rVV10's. The clean slab was relaxed in each semilocal method, also from one random shake, which found nothing lower by over 0.02 eV.", "method": {"r²SCAN+rVV10": "Plane-wave PAW in the DFT code, with a cutoff of 570 eV (the middle of a smooth one), 2 × 2 k-points shifted off Γ, Gaussian smearing of 0.01 eV extrapolated to zero, and a dipole correction. Spin is collinear, with a free moment. Each site and saddle is converged to 0.03 eV/Å on DFT's own forces, and each saddle's DFT curvature along its path is negative or nearly zero, unless a doubt says otherwise. Forces had an SCF tolerance of 1e-6 eV an atom, which is looser than the default. Each energy had the default, and the program's search for lower electronic states.", "rev-vdW-DF2": "Converged in the same way in the same cell, with a cutoff of 510 eV. r²SCAN+rVV10's points didn't give its barriers, so it had a search of its own, from those paths.", "PBEsol": "Converged in the same way in the same cell, with a cutoff of 510 eV. Its points began at r²SCAN+rVV10's, and it had no search of its own for other sites or paths.", "HSE06+D3(BJ)": "Single points on r²SCAN+rVV10's structures, at 510 eV, with the search for lower electronic states. D3 has its published weights, under which its coefficients can jump along a path, so the barriers are HSE06's without it. Only each route's highest saddle was repeated.", "search": "The learned potential PET-MAD-S v1.6.0 and then PET-OMat-S v1.0.0, corrected to this case's 56 r²SCAN+rVV10 points, proposed the structures. From 18 unlike places it found 3 sites and traced 4 paths between sites. Exchange with the surface's atoms isn't covered. Every energy here is DFT's, but which sites a saddle joins, and the stability of each point in other directions, rest on that corrected potential. One more round let routes stop at minima beneath the surface that lie above the lowest site, and gave no clearly lower route on the corrected potential.", "left_out": "The energies have no zero-point or thermal part, and no spin–orbit coupling. The cell is neutral, and the surface has no defects but those named."}, "known_errors": ["Against 87 measured barriers on flat faces, mostly of metals, r²SCAN+rVV10's median error is 26% (0.08 eV), more often too high than too low, which misses our mark of 20%. Between cases that share an adatom or a substrate and differ by over 0.1 eV, it has the right order in 169 of 186 pairs, with a mean error of 47% of the mean difference. The measurements have errors too, and those of different laboratories sometimes differ severalfold. Only 9 of them aren't on metals (Ge(001), Si(001), TiO2(110), graphene), and there the median error is 31% (0.09 eV), or 26% in PBEsol.", "Against 26 measured adsorption energies of metal atoms, nearly all on metals, r²SCAN+rVV10's median error is 26% (0.53 eV; always guessing the measured median gives 15%), and it binds too strongly in 21. That misses our mark of 10%.", "A harder search from other starts, begun on another potential, was made for 19 random cases of this sort (4 slower ones, on the less symmetric faces above all, had not ended, and may do worse). It changed 1 of 18 barriers by over 0.03 eV (+0.12 eV), and 3 more had a value in only one of the searches. Rearranged structures are only met by chance, and it met one over 0.1 eV below the usual search's lowest in 4 of those cases. In one its lowest site was 0.1 eV (3%) lower.", "Thicker or wider slabs of this sort weren't tried with an adatom."], "meanings": "An adsorption energy is from the clean slab and the free atom, and is negative where the atom binds. A barrier for hopping is the highest saddle on the lowest route that was found from the adatom's lowest site to a copy of it, less that site's energy. A structure counts as rearranged, and not as a site, if an atom of the slab has left its place, or if the adatom lies over 2 Å below where it would touch the slab from above (by covalent radii).", "doubts": ["Some of these results are doubtful; see the notes after them."], "energies_eV": {"barrier for hopping, in the easiest direction": {"r²SCAN+rVV10": 0.06, "rev-vdW-DF2": 0.047, "PBEsol": 0.05, "HSE06": 0.128}, "barrier for hopping, in any other direction": {"r²SCAN+rVV10": 0.384, "rev-vdW-DF2": 0.321, "PBEsol": 0.337, "HSE06": 0.399}, "adsorption energy": {"r²SCAN+rVV10": -1.362, "rev-vdW-DF2": -1.151, "PBEsol": -1.188, "HSE06+D3(BJ)": -1.129}}, "agreement_between_methods": ["The barrier for hopping spans 0.081 eV among these 4 methods, or 114% of their mean size.", "The adsorption energy spans 0.233 eV among these 4 methods, or 19% of their mean size.", "They agree on the sign of each energy that more than one of them gives."], "rates_per_second": {"about": "At 25, 100, 250 and 400 °C, for crossing one copy of that saddle from the site that its barrier counts from, by transition-state theory with no tunnelling or recrossing. Every method takes r²SCAN+rVV10's prefactors, which treat the adatom alone, on a held slab, as a quantum harmonic oscillator. The prefactors haven't been checked against measurements, and an error of 0.1 eV in a barrier changes a rate 49-fold at 25 °C and 5.6-fold at 400 °C.", "hopping, in the easiest direction": {"prefactor": "1.0e12, 1.0e12, 1.0e12, 1.0e12 (from vibrations of 0.7, 2.8 and 3.4 THz at the site, and 2.0 and 3.1 THz across the saddle)", "note": "The barrier is under 3 kT from 25 °C in r²SCAN+rVV10, rev-vdW-DF2 and PBEsol, and from 250 °C in HSE06. The motion is then no longer by separate hops, and the rate is only a scale.", "r²SCAN+rVV10": "1.0e11, 1.6e11, 2.7e11, 3.7e11", "rev-vdW-DF2": "1.7e11, 2.4e11, 3.7e11, 4.6e11", "PBEsol": "1.5e11, 2.2e11, 3.4e11, 4.4e11", "HSE06": "7.2e9, 1.9e10, 6.1e10, 1.1e11", "fastest_over_slowest": "23, 12, 6, 4"}, "hopping, in any other direction": {"prefactor": "1.5e12, 1.5e12, 1.5e12, 1.5e12 (from vibrations of 0.7, 2.8 and 3.4 THz at the site, and 1.6 and 2.7 THz across the saddle)", "r²SCAN+rVV10": "4.9e5, 9.8e6, 3.0e8, 2.0e9", "rev-vdW-DF2": "5.7e6, 6.9e7, 1.2e9, 5.9e9", "PBEsol": "3.0e6, 4.2e7, 8.5e8, 4.5e9", "HSE06": "2.7e5, 6.1e6, 2.1e8, 1.5e9", "fastest_over_slowest": "21, 11, 5.6, 3.8"}}, "routes_in_r²SCAN+rVV10": {"barrier for hopping, in the easiest direction": "The route runs along [1-210]. On the corrected potential the route has 2 moves, of 1.6 and 1.6 Å, and advances by (3.2, 0.0) Å.", "barrier for hopping, in any other direction": "The route runs across [1-210]. On the corrected potential the route has 4 moves, of 1.6, 2.9, 2.3 and 1.6 Å, and advances by (0.0, 5.2) Å."}, "sites_and_saddles_in_r²SCAN+rVV10": {"lowest site": {"nearest_neighbours_A": "1 O at 2.23, 1 Zn at 2.58", "height_over_the_clean_slab's_outermost_atom_A": 1.69, "most_displaced_atom_of_the_slab": "Zn, by 0.33 Å", "adatom's_Bader_charge_e": 0.18, "adatom's_Hirshfeld_moment_muB": 0.51, "cell's_moment_muB": 1.0, "highest_filled_and_lowest_empty_level_at_the_sampled_k_points_from_the_vacuum_eV": {"r²SCAN+rVV10": [-4.9, -4.2], "HSE06+D3(BJ)": [-4.95, -3.75]}, "atoms_around_the_adatom_A": "Ag 0.00 0.00 0.00; O -0.07 -1.46 -1.69; Zn -0.07 1.93 -1.70; Zn 1.56 -0.78 -2.56; Zn -1.70 -0.78 -2.55; O 1.51 1.18 -2.65; O -1.65 1.18 -2.64; O 3.13 -1.40 -1.67; Zn -0.07 -3.30 -2.03; O -3.28 -1.40 -1.67; O -0.07 3.80 -1.70"}, "saddle of the hop in the easiest direction": {"energy_over_the_lowest_site_eV": 0.06, "nearest_neighbours_A": "1 O at 2.42, 1 Zn at 2.68, 1 Zn at 2.71, 1 O at 2.73, 1 O at 2.78, 1 Zn at 3.07", "height_over_the_clean_slab's_outermost_atom_A": 1.47, "most_displaced_atom_of_the_slab": "Zn, by 0.28 Å", "adatom's_Bader_charge_e": 0.21, "adatom's_Hirshfeld_moment_muB": 0.44, "cell's_moment_muB": 1.0, "highest_filled_and_lowest_empty_level_at_the_sampled_k_points_from_the_vacuum_eV": {"r²SCAN+rVV10": [-4.86, -4.27], "HSE06+D3(BJ)": [-4.88, -3.83]}, "adatom's_rough_share_of_the_motion_along_the_path": 0.85, "atoms_around_the_adatom_A": "Ag 0.00 0.00 0.00; O -1.27 -1.46 -1.45; Zn 0.29 -0.88 -2.51; Zn -1.27 1.83 -1.55; O 1.82 -1.44 -1.43; O 0.27 1.08 -2.55; Zn 1.82 1.84 -1.66; Zn -2.93 -0.85 -2.26; O -2.91 1.11 -2.38; Zn -1.33 -3.29 -1.80; Zn 1.88 -3.27 -1.79; O -1.33 3.69 -1.48"}, "saddle of the hop in another direction": {"energy_over_the_lowest_site_eV": 0.384, "nearest_neighbours_A": "2 Zn at 2.65", "height_over_the_clean_slab's_outermost_atom_A": 1.84, "most_displaced_atom_of_the_slab": "Zn, by 0.12 Å", "adatom's_Bader_charge_e": 0.13, "adatom's_Hirshfeld_moment_muB": 0.56, "cell's_moment_muB": 1.0, "highest_filled_and_lowest_empty_level_at_the_sampled_k_points_from_the_vacuum_eV": {"r²SCAN+rVV10": [-5.11, -4.47], "HSE06+D3(BJ)": [-5.28, -4.08]}, "adatom's_rough_share_of_the_motion_along_the_path": 0.97, "atoms_around_the_adatom_A": "Ag 0.00 0.00 0.00; Zn 1.59 0.37 -2.09; Zn -1.60 0.37 -2.08; O 0.00 -0.40 -2.89; O 1.60 2.21 -1.84; O -1.61 2.21 -1.84; Zn 0.00 -2.35 -2.68; O 1.60 -2.96 -1.83; O -1.61 -2.96 -1.83; Zn 0.00 2.82 -2.68"}, "other site 1": {"energy_over_the_lowest_site_eV": 0.13, "nearest_neighbours_A": "2 O at 2.47, 2 Zn at 2.69, 1 Zn at 3.04", "height_over_the_clean_slab's_outermost_atom_A": 1.72, "most_displaced_atom_of_the_slab": "Zn, by 0.18 Å", "adatom's_Bader_charge_e": 0.2, "adatom's_Hirshfeld_moment_muB": 0.45, "cell's_moment_muB": 1.0, "highest_filled_and_lowest_empty_level_at_the_sampled_k_points_from_the_vacuum_eV": {"r²SCAN+rVV10": [-4.65, -4.17]}, "atoms_around_the_adatom_A": "Ag 0.00 0.00 0.00; O 1.57 0.85 -1.71; O -1.57 0.85 -1.71; Zn -1.58 -1.04 -1.92; Zn 1.58 -1.04 -1.92; Zn 0.00 1.46 -2.66; O 0.00 -1.79 -2.74"}}, "in_the_other_searches": {"rev-vdW-DF2": {"lowest site": {"nearest_neighbours_A": "1 O at 2.24, 1 Zn at 2.62", "size_of_the_adatom's_moment_muB": 0.46}, "saddle of the easiest hop": {"nearest_neighbours_A": "1 O at 2.40, 1 O at 2.73, 1 Zn at 2.74, 1 Zn at 2.77, 1 O at 2.87, 1 Zn at 3.13", "size_of_the_adatom's_moment_muB": 0.39}}}, "clean_surface": {"band_edges_on_a_Γ_centred_2x2_mesh_from_the_vacuum_eV": {"r²SCAN+rVV10": [-5.91, -4.65], "HSE06+D3(BJ)": [-6.7, -4.17]}, "the_same_at_the_k_points_of_the_adatom's_runs,_which_can_miss_the_edges": {"r²SCAN+rVV10": [-6.07, -4.2], "HSE06+D3(BJ)": [-6.86, -3.74]}}, "free_atom": {"moment_muB": {"r²SCAN+rVV10": 1.0, "rev-vdW-DF2": 1.0, "PBEsol": 1.0, "HSE06+D3(BJ)": 1.0}}, "notes_on_the_results": {"doubts": ["For the saddle of the hop in the easiest direction, the program warned in r²SCAN+rVV10 that it couldn't confirm the electronic state as the lowest."]}, "run_times": ["r²SCAN+rVV10 relaxation of a clean slab (128 atoms): 177 s on 16 vCPUs (AMD EPYC).", "search for sites and paths on the learned potential PET-MAD-S v1.6.0 (129 atoms): 144 s on 16 vCPUs (AMD EPYC).", "r²SCAN+rVV10 single points that steer the search in the DFT code, 11 runs (129 atoms): 11 to 28 s each on one H100.", "search for sites and paths on the learned potential PET-OMat-S v1.0.0, corrected to the DFT points so far, 10 runs (129 atoms): 127 to 359 s each on 16 vCPUs (AMD EPYC, Intel Xeon).", "r²SCAN+rVV10 points that settle a minimum, and its search for lower states, in the DFT code, 3 runs (129 atoms): 54 to 83 s each on one H100.", "r²SCAN+rVV10 points that settle a saddle, and its search for lower states, in the DFT code, 4 runs (129 atoms): 50 to 210 s each on one H100.", "r²SCAN+rVV10 single point of a clean slab, with the search for lower states, in the DFT code (128 atoms): 124 s on 16 vCPUs (AMD EPYC).", "r²SCAN+rVV10 states of a free atom in the DFT code (1 atoms): 38 s on 8 vCPUs (AMD EPYC).", "r²SCAN+rVV10 single point of a clean slab, for its band edges, in the DFT code (128 atoms): 7 s on one H200.", "r²SCAN+rVV10 single points for the adatom's vibrations in the DFT code, 3 runs (129 atoms): 30 to 48 s each on one H100.", "rev-vdW-DF2 relaxation of a clean slab, 2 runs (128 atoms): 33 to 136 s each on 16 vCPUs (AMD EPYC).", "rev-vdW-DF2 single point of a clean slab, with the search for lower states, in the DFT code (128 atoms): 88 s on 16 vCPUs (AMD EPYC).", "rev-vdW-DF2 states of a free atom in the DFT code (1 atoms): 23 s on 8 vCPUs (AMD EPYC).", "rev-vdW-DF2 points that settle a minimum, and its search for lower states, in the DFT code, 3 runs (129 atoms): 37 to 62 s each on one H100.", "rev-vdW-DF2 points that settle a saddle, and its search for lower states, in the DFT code, 4 runs (129 atoms): 33 to 79 s each on one H100.", "rev-vdW-DF2 single points that steer the search in the DFT code, 7 runs (129 atoms): 13 to 16 s each on one H100.", "PBEsol relaxation of a clean slab, 2 runs (128 atoms): 18 to 107 s each on 16 vCPUs (AMD EPYC).", "PBEsol single point of a clean slab, with the search for lower states, in the DFT code (128 atoms): 101 s on 16 vCPUs (AMD EPYC).", "PBEsol states of a free atom in the DFT code (1 atoms): 12 s on 8 vCPUs (AMD EPYC).", "PBEsol points that settle a minimum, and its search for lower states, in the DFT code, 3 runs (129 atoms): 34 to 49 s each on one H100.", "PBEsol points that settle a saddle, and its search for lower states, in the DFT code, 3 runs (129 atoms): 47 to 48 s each on one H100.", "HSE06+D3(BJ) single point of a clean slab, with the search for lower states, in the DFT code (128 atoms): 51 s on one H200.", "HSE06+D3(BJ) states of a free atom in the DFT code (1 atoms): 24 s on 8 vCPUs (AMD EPYC).", "HSE06+D3(BJ) single point of a clean slab, for its band edges, in the DFT code (128 atoms): 11 s on one H200.", "HSE06+D3(BJ) single points, with the search for lower states, in the DFT code (129 atoms): 153 s on one H100."]}